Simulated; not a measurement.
{"material": "amorphous Si₅₁Mg₄₉ oxide", "nominal_atomic_percent": {"Mg": 19.52, "O": 60.16, "Si": 20.32}, "how_its_cells_were_made": "The learned potential PET-MAD-S 1.6 cooled 6 melts of about 98 atoms (starting temperature 3600 to 3900 K) at 78 to 86 K/ps, with its pressure corrected to DFT's, to 45% of their starting temperature, and then to 300 K in a few ps. VASP, in r²SCAN+rVV10 without spin, then relaxed each glass's atoms and volume at 0 K. Springs kept the hot anions from pairing. So fast a quench leaves more disorder than a real glass has, and the composition may really crystallise or unmix.", "cell": "Number 6 of 6. One cell's values scatter about the glass's.", "atoms_in_the_cell": {"Mg": 19, "O": 59, "Si": 20}, "structure": {"method": "A learned potential's quench, last relaxed in r²SCAN+rVV10 by our DFT code.", "cubic_cell_side_angstrom": 10.755, "positions_angstrom": {"Mg": [[1.67, 6.56, 5.32], [9.57, 9.59, 5.55], [2.36, 4.26, 10.21], [3.8, 3.89, 6.2], [5.23, 0.48, 6.66], [1.34, 1.03, 6.64], [7.59, 6.28, 0.49], [8.39, 7.19, 8.62], [4.39, 1.04, 3.5], [7.86, 8.61, 2.56], [4.29, 5.35, 1.41], [8.77, 1.86, 7.02], [3.71, 8.28, 3.37], [2.11, 3.86, 2.87], [0.74, 5.3, 8.03], [2.14, 9.12, 7.69], [10.08, 7.13, 3.42], [6.54, 7.93, 5.54], [10.29, 1.57, 4.18]], "O": [[9.41, 2.13, 8.77], [6.93, 1.2, 7.59], [5.95, 5.19, 2.92], [0.76, 3.17, 3.98], [6.11, 3.38, 9.22], [8.65, 0.62, 5.1], [7.6, 9.19, 4.47], [7.96, 4.54, 4.55], [3.28, 7.1, 1.91], [7.31, 6.4, 6.41], [2.51, 5.74, 8.98], [8.19, 6.66, 2.98], [7.37, 3.62, 6.92], [5.69, 5.57, 0.17], [2.26, 2.73, 6.1], [8.16, 4.44, 1.77], [0.67, 10.55, 8.0], [10.51, 2.29, 6.12], [2.18, 9.8, 9.79], [6.76, 10.47, 0.14], [2.06, 5.0, 1.23], [5.9, 0.64, 4.71], [5.55, 4.72, 5.44], [6.62, 8.03, 1.2], [4.47, 10.31, 8.7], [7.73, 2.07, 0.69], [5.76, 9.22, 6.76], [0.83, 7.38, 0.75], [3.29, 10.26, 3.62], [9.05, 7.44, 10.58], [9.82, 6.21, 7.74], [9.23, 2.19, 2.77], [1.11, 7.59, 7.18], [0.7, 1.28, 10.24], [5.41, 1.46, 1.72], [2.88, 10.44, 6.28], [2.29, 8.31, 4.73], [5.08, 7.2, 4.35], [10.05, 3.28, 0.4], [3.2, 2.23, 2.46], [3.29, 5.82, 6.45], [4.0, 3.57, 0.36], [0.76, 4.92, 6.05], [10.47, 9.59, 10.44], [7.56, 5.62, 9.34], [3.85, 7.9, 8.09], [3.55, 4.9, 3.79], [0.87, 3.66, 9.14], [4.46, 9.32, 0.33], [3.56, 1.07, 10.72], [4.85, 2.48, 7.03], [1.03, 6.3, 3.21], [10.2, 7.65, 5.24], [9.22, 8.68, 7.32], [0.72, 10.61, 4.88], [9.76, 8.63, 2.11], [7.4, 0.06, 2.61], [5.07, 5.56, 8.31], [6.23, 8.41, 9.32]], "Si": [[3.64, 6.23, 7.96], [6.28, 2.65, 7.78], [6.1, 5.0, 9.47], [3.66, 10.35, 10.14], [0.85, 3.4, 5.57], [0.68, 10.56, 9.61], [7.14, 4.9, 5.94], [7.35, 0.06, 4.3], [10.2, 8.26, 0.58], [8.88, 2.95, 1.45], [1.76, 6.52, 1.78], [4.02, 2.16, 1.07], [4.93, 5.59, 4.19], [6.06, 9.01, 0.11], [10.55, 2.6, 9.74], [6.89, 0.86, 1.27], [10.26, 7.49, 6.88], [5.16, 8.89, 8.17], [2.24, 9.91, 4.84], [7.6, 5.17, 3.11]]}}, "density": {"method": "The volume that VASP's r²SCAN+rVV10 gave after the learned potential's quench.", "known_error": "It was 4% from the measured density (root mean square) in 45 oxide glasses and dense films.", "g_per_cm3": 2.63}, "thermal_conductivity": {"method": "Calculated by the harmonic theory of Allen and Feldman, in r²SCAN+rVV10 without spin, by our plane-wave PAW DFT code. That relaxed the cell's atoms again at its volume, to 0.003 eV/Å, and found its force constants by perturbation theory, at 500 eV and Γ. They were interpolated to 4×4×4 wavevectors, with the long-ranged forces of the Born charges. A mode's diffusivity sums its couplings to the others by the heat flux, and we gave that sum's delta function a Gaussian's standard deviation of 1.4 meV, which is four spacings of the lower half of the modes. The modes have Bose–Einstein statistics, and the structure is frozen at every temperature. Anharmonicity, the long free paths of sound waves, any electrons' heat and a film's interfaces are left out.", "known_error": "It usually reads low, and it failed its check on films. For about 55 bulk oxide glasses at room temperature, it gave a median 0.8 of the measured value, and 0.65 to 1.1 for eight in ten. About a quarter of those were measured as diffusivities, which we multiplied by our own heat capacities. For 19 oxide and nitride films the median was 0.8 too, but that range was 0.5 to 1.6, and it predicted the changes between one laboratory's films no better than assuming none. In–Zn and In–Ga–Zn oxides read 0.45 to 0.75, and no oxide of Hf or Zr could be checked. Other temperatures are nearly unchecked, and the cold values can be much lower still, as Si₃N₄'s was at 100 K.", "at_300_k_w_per_m_k": 0.978, "along_x_y_and_z_at_300_k_w_per_m_k": [0.972, 1.03, 0.93], "by_temperature_w_per_m_k": {"100 K": 0.487, "150 K": 0.686, "200 K": 0.82, "250 K": 0.912, "300 K": 0.978, "400 K": 1.06, "500 K": 1.11, "600 K": 1.15}}, "dielectric_response": {"method": "Perturbation theory in r²SCAN+rVV10 by our DFT code, on a shifted 2×2×2 mesh, with the ions' part from the harmonic modes at Γ. One soft mode can dominate that part in a cell.", "known_error": "These weren't themselves checked against measurements. In 356 oxide cells both constants were a median 2% above those of a method in VASP, whose static constant erred by about 25% against measured oxides. That one was 1.6 to 1.8 times too high for five of nine films with much La or Zr, and only 0.4 to 0.6 of the four highest measured constants, those of Nb₂O₅, SrTa₂O₆, LaLuO₃ and a bismuth borate.", "electronic_dielectric_constant": 2.46, "static_dielectric_constant": 8.33, "mean_born_charges_e": {"Mg": 1.99, "O": -1.66, "Si": 3.01}}, "run_times": ["r²SCAN+rVV10 relaxation, perturbation theory with a field and Allen–Feldman sums in our DFT code (98 atoms): 385 s on 16 vCPUs (AMD EPYC)."]}